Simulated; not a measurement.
{"formula": "BaTi2O5", "space_group": "Pnma", "property": "Bader charges", "method": {"name": "r²SCAN, with Bader's analysis of the density", "program": "our DFT code", "known_error": "In our tests on over 100 crystals, our DFT code's and VASP's mean charges of an element differed by 0.01 e in the median, and by about 0.3 e at most, in perchlorates, where our DFT code's match a calculation with all the electrons."}, "notes": ["Sites are numbered by element in the order of the structure's list, and are given only where an element's atoms differ by 0.05 e or more.", "A Bader charge is not an oxidation state: in a salt it's usually smaller, and in an alloy it also counts how the atoms share the space.", "Our own script averages the atoms' charges, and gives any maximum of the density on a bond between two like atoms of a non-metal or metalloid to those atoms.", "The remaining notes are on the crystal's structure and ground state.", "In a wide-gap oxide of Ti, V, Nb, Ta, Mo or W, the gap in r²SCAN is typically 0 to 15% below the measured edge of absorption, by our tests."], "structure": {"cell": {"a": 10.31, "b": 3.918, "c": 10.913}, "sites": [["Ba", "4c", 0.05, 0.25, 0.177], ["Ti", "4c", 0.1469, 0.25, 0.5923], ["Ti", "4c", 0.2662, 0.25, 0.8974], ["O", "4c", 0.0996, 0.25, 0.9247], ["O", "4c", 0.1991, 0.25, 0.4169], ["O", "4c", 0.2655, 0.25, 0.7201], ["O", "4c", 0.3258, 0.25, 0.0694], ["O", "4c", 0.4895, 0.25, 0.8507]], "relaxed_in": "r²SCAN", "starting_structure": "a calculated one from the Materials Project"}, "values": {"mean_charges_e": {"Ba": 1.64, "Ti": 2.28, "O": -1.24}, "charges_of_unlike_sites_e": {"O1": -1.2, "O2": -1.28, "O3": -1.26, "O4": -1.28, "O5": -1.2}, "mean_basin_volumes_Å3": {"Ba": 23.3, "Ti": 7.4, "O": 14.4}}, "ground_state": {"method": "r²SCAN", "program": "our DFT code", "energy_above_hull_meV_per_atom": 1, "magnetic_order": "none"}, "run_times": {"this_property": ["Our DFT code, r²SCAN single point with Bader charges (32 atoms, 90 k-points): 13 s on 16 vCPUs (AMD EPYC)."]}}